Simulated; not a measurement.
{"material": "BeCu on diamond(001)", "family": "contacts to diamond", "design": {"semiconductor": "diamond", "face": "(001)", "contact": "BeCu", "termination": null}, "name": "BeCu on diamond(001)", "semiconductor": "diamond", "semiconductor_face": "(001)", "contact": "BeCu", "contact_structure": "relaxed from COD 9008807", "contact_space_group": "Pm-3m", "spin": "none, so any magnetic order is left out", "terminating_element": null, "segregated_element": null, "method": "Periodic cells of alternating semiconductor and contact, each with two interfaces and its own orientation of the contact, which takes the strain. The learned potential PET-MAD chose each cell's endings and arrangement. Our DFT code then relaxed all but the semiconductor's middle in r²SCAN (PAW, 480 eV). A barrier joins r²SCAN's Fermi level to the bulk's HSE06 band edges through the electrostatic potential in that middle, with spin–orbit coupling in the valence edge. It and the interface energy are means of the cell's two interfaces. The interface energy is against the bulk semiconductor and the strained contact, whose strain energy is the learned potential's, at the chemical potentials given, which are in the middle of any range that is left free, and against the pure element for any added atoms. That with no reservoir has each cell at the potentials that favour it least, of those that the two crystals allow. A relaxation has settled once its forces are under 0.12 eV/Å and the next step promises under 0.03 eV, or once they are under 0.35 eV/Å and two steps have gained under 0.03 eV.", "check_against_measurements": {"summary": "This method failed its comparison with measurements on such contacts. Against published hole barriers of 38 contacts on bare or terminated diamond, it was 0.62 eV off (root mean square), and 0.31 eV too high on average. The difference between two contacts or terminations was 0.66 eV off, which ties with the 0.67 eV of predicting none. Compounds and interface energies are unchecked. That comparison came before terminated faces were made to keep their order, and a rerun of most of those cases was no better. The calculated gap is 5.30 eV, against a measured 5.47 (as quoted by Baumann and Nemanich, Journal of Applied Physics 83, 2072, 1998). So these values are this method's, and aren't known to be a real contact's.", "properties": {}}, "notes": ["with one cell, the barrier is that of the arrangement found, and another search could give a different one", "every interface is clean and at 0 K; the search lets the outer 3 to 4 Å of each crystal mix, which for a reactive metal can take up most or all of the contact, as that may be only 11 Å thick", "the search is short and can miss the lowest arrangement, and the barriers have no image lowering or band bending", "the k-mesh is shifted to leave out the zone's centre, so states at a band's very edge aren't sampled; a negative barrier means that the Fermi level lies in the band, and its size is rough", "VASP supplied the band edges' small steps from the k-mesh to the true extrema, and the spin–orbit shift"], "electron_barrier_eV": 4.1, "hole_barrier_eV": 1.2, "hse06_band_gap_eV": 5.3, "interface_energy_J_per_m2": 3.55, "interface_energy_with_no_reservoir_J_per_m2": 3.69, "values_are": "means over the cells", "cells_without_a_result": 0, "barrier_standard_error_eV": 0.14, "barrier_standard_error_is": "from the 0.14 eV by which such a contact's cells usually scatter", "chemical_potentials_against_the_elements_eV": {"C": 0.0, "Be": -0.11, "Cu": -0.11}, "cells": [{"contact_face": "(100)", "contact_strains_percent": [-5.8, -5.8], "area_angstrom2": 25.4, "formula": "C80Be20Cu16", "electron_barrier_eV": 4.1, "hole_barrier_eV": 1.2, "interface_energy_J_per_m2": 3.55, "k_mesh": [6, 6, 1], "largest_force_eV_per_angstrom": 0.257, "relaxation_settled": true, "thickest_mixed_layer_angstrom": 0.0, "contact_atoms": 36, "contact_atoms_over_3.6_angstrom_from_the_semiconductors": 20, "structure_from_the_learned_potential": {"lattice_angstrom": [[5.035, 0.0, 0.0], [0.0, 5.035, 0.0], [-1.264, 2.503, 31.644]], "species": ["Be", "Be", "Be", "Be", "Cu", "Cu", "Cu", "Cu", "Be", "Be", "Be", "Be", "C", "C", "C", "C", "C", "C", "C", "C", "C", "C", "C", "C", "C", "C", "C", "C", "C", "C", "C", "C", "C", "C", "C", "C", "C", "C", "C", "C", "C", "C", "C", "C", "C", "C", "C", "C", "C", "C", "C", "C", "C", "C", "C", "C", "C", "C", "C", "C", "C", "C", "C", "C", "C", "C", "C", "C", "C", "C", "C", "C", "C", "C", "C", "C", "C", "C", "C", "C", "C", "C", "C", "C", "C", "C", "C", "C", "C", "C", "C", "C", "Be", "Be", "Be", "Be", "Cu", "Cu", "Cu", "Cu", "Be", "Be", "Be", "Be", "Cu", "Cu", "Cu", "Cu", "Be", "Be", "Be", "Be", "Cu", "Cu", "Cu", "Cu"], "cartesian_positions_angstrom": [[2.524, 1.267, -13.341], [2.524, 3.785, -13.341], [5.042, 1.267, -13.338], [5.042, 3.785, -13.338], [1.267, 5.044, -11.883], [1.267, 2.527, -11.883], [3.778, 5.044, -11.882], [3.778, 2.527, -11.882], [0.002, 3.784, -10.265], [5.039, 1.266, -10.265], [2.52, 3.783, -10.221], [2.518, 1.266, -10.222], [3.825, 3.788, -8.879], [1.209, 1.261, -8.879], [1.208, 3.776, -8.883], [3.824, 1.271, -8.883], [3.793, 0.015, -8.034], [1.237, 2.521, -8.031], [3.784, 2.528, -8.034], [1.241, -0.001, -8.035], [2.515, 0.004, -7.127], [2.512, 2.52, -7.12], [5.026, 2.525, -7.101], [5.034, 0.002, -7.098], [2.519, 1.259, -6.233], [2.514, 3.783, -6.238], [5.031, 1.264, -6.226], [5.039, 3.78, -6.218], [3.775, 1.263, -5.335], [1.263, 3.777, -5.333], [3.772, 3.779, -5.342], [1.256, 1.259, -5.342], [3.775, 2.524, -4.449], [1.261, 0.004, -4.449], [3.773, 5.037, -4.45], [1.264, 2.515, -4.449], [2.518, 2.518, -3.561], [2.518, 0.0, -3.561], [0.0, 2.518, -3.561], [0.0, 0.0, -3.561], [2.518, 3.777, -2.67], [2.518, 1.259, -2.67], [0.0, 3.777, -2.67], [0.0, 1.259, -2.67], [3.777, 1.259, -1.78], [3.777, 3.777, -1.78], [1.259, 1.259, -1.78], [1.259, 3.777, -1.78], [3.777, 2.518, -0.89], [3.777, 5.036, -0.89], [1.259, 2.518, -0.89], [1.259, 5.036, -0.89], [0.0, 0.0, 0.0], [0.0, 2.518, 0.0], [2.518, 0.0, 0.0], [2.518, 2.518, 0.0], [0.0, 1.259, 0.89], [0.0, 3.777, 0.89], [2.518, 1.259, 0.89], [2.518, 3.777, 0.89], [1.259, 3.777, 1.78], [1.259, 1.259, 1.78], [3.777, 3.777, 1.78], [3.777, 1.259, 1.78], [1.259, 0.0, 2.67], [1.259, 2.518, 2.67], [3.777, 0.0, 2.67], [3.777, 2.518, 2.67], [2.518, 2.518, 3.561], [2.518, 0.0, 3.561], [5.036, 2.518, 3.561], [5.036, 0.0, 3.561], [2.516, 1.259, 4.453], [-0.001, 3.776, 4.45], [-0.001, 1.259, 4.452], [2.523, 3.777, 4.448], [1.262, 3.775, 5.327], [3.776, 1.259, 5.348], [1.257, 1.26, 5.338], [3.778, 3.771, 5.347], [1.257, 2.523, 6.212], [1.26, 5.031, 6.208], [3.78, 2.516, 6.239], [3.773, -0.004, 6.235], [0.016, 0.002, 7.142], [2.502, 2.52, 7.146], [2.499, 5.04, 7.147], [0.016, 2.512, 7.149], [0.048, 1.254, 7.996], [2.463, 1.261, 7.995], [2.466, 3.779, 7.992], [0.052, 3.776, 7.987], [3.776, 1.254, 9.333], [3.779, 3.772, 9.331], [1.261, 1.253, 9.38], [1.262, 3.772, 9.377], [-0.002, 2.514, 10.994], [-0.002, 5.032, 10.994], [2.524, 2.514, 10.994], [2.524, 5.032, 10.994], [1.262, 3.772, 12.447], [1.262, 1.254, 12.447], [3.779, 1.254, 12.451], [3.779, 3.772, 12.451], [0.004, 2.514, 13.9], [0.004, 5.031, 13.9], [2.52, 2.514, 13.9], [2.52, 5.031, 13.9], [1.261, 3.772, 15.379], [1.261, 1.254, 15.379], [3.779, 3.771, 15.377], [3.779, 1.254, 15.377], [0.002, 2.513, 16.856], [0.002, 5.031, 16.856], [2.521, 2.513, 16.856], [2.521, 5.031, 16.855]]}, "structure_relaxed_in_r2scan": {"lattice_angstrom": [[5.035, 0.0, 0.0], [0.0, 5.035, 0.0], [-1.258, 2.521, 31.625]], "species": ["Be", "Be", "Be", "Be", "Cu", "Cu", "Cu", "Cu", "Be", "Be", "Be", "Be", "C", "C", "C", "C", "C", "C", "C", "C", "C", "C", "C", "C", "C", "C", "C", "C", "C", "C", "C", "C", "C", "C", "C", "C", "C", "C", "C", "C", "C", "C", "C", "C", "C", "C", "C", "C", "C", "C", "C", "C", "C", "C", "C", "C", "C", "C", "C", "C", "C", "C", "C", "C", "C", "C", "C", "C", "C", "C", "C", "C", "C", "C", "C", "C", "C", "C", "C", "C", "C", "C", "C", "C", "C", "C", "C", "C", "C", "C", "C", "C", "Be", "Be", "Be", "Be", "Cu", "Cu", "Cu", "Cu", "Be", "Be", "Be", "Be", "Cu", "Cu", "Cu", "Cu", "Be", "Be", "Be", "Be", "Cu", "Cu", "Cu", "Cu"], "cartesian_positions_angstrom": [[2.519, 1.259, -13.338], [2.519, 3.777, -13.338], [5.036, 1.259, -13.34], [5.036, 3.777, -13.34], [1.259, 5.036, -11.876], [1.259, 2.518, -11.876], [3.778, 5.036, -11.876], [3.778, 2.518, -11.876], [0.001, 3.777, -10.267], [5.035, 1.259, -10.267], [2.517, 3.777, -10.276], [2.518, 1.259, -10.277], [3.772, 3.781, -8.881], [1.262, 1.258, -8.881], [1.262, 3.777, -8.876], [3.771, 1.261, -8.879], [3.774, 0.002, -8.039], [1.259, 2.516, -8.04], [3.767, 2.522, -8.043], [1.26, 0.002, -8.04], [2.516, 0.0, -7.112], [2.514, 2.521, -7.112], [5.03, 2.52, -7.121], [5.036, 0.002, -7.117], [2.516, 1.262, -6.235], [2.516, 3.778, -6.23], [5.035, 1.262, -6.239], [5.032, 3.778, -6.239], [3.777, 1.26, -5.341], [1.255, 3.775, -5.339], [3.776, 3.779, -5.337], [1.256, 1.256, -5.34], [3.78, 2.518, -4.45], [1.259, -0.002, -4.449], [3.78, 5.039, -4.448], [1.253, 2.515, -4.45], [2.518, 2.518, -3.561], [2.518, 0.0, -3.561], [0.0, 2.518, -3.561], [0.0, 0.0, -3.561], [2.518, 3.777, -2.67], [2.518, 1.259, -2.67], [0.0, 3.777, -2.67], [0.0, 1.259, -2.67], [3.777, 1.259, -1.78], [3.777, 3.777, -1.78], [1.259, 1.259, -1.78], [1.259, 3.777, -1.78], [3.777, 2.518, -0.89], [3.777, 5.036, -0.89], [1.259, 2.518, -0.89], [1.259, 5.036, -0.89], [0.0, 0.0, 0.0], [0.0, 2.518, 0.0], [2.518, 0.0, 0.0], [2.518, 2.518, 0.0], [0.0, 1.259, 0.89], [0.0, 3.777, 0.89], [2.518, 1.259, 0.89], [2.518, 3.777, 0.89], [1.259, 3.777, 1.78], [1.259, 1.259, 1.78], [3.777, 3.777, 1.78], [3.777, 1.259, 1.78], [1.259, 0.0, 2.67], [1.259, 2.518, 2.67], [3.777, 0.0, 2.67], [3.777, 2.518, 2.67], [2.518, 2.518, 3.561], [2.518, 0.0, 3.561], [5.036, 2.518, 3.561], [5.036, 0.0, 3.561], [2.516, 1.257, 4.449], [0.001, 3.776, 4.447], [0.006, 1.26, 4.448], [2.514, 3.778, 4.446], [1.258, 3.776, 5.346], [3.779, 1.256, 5.335], [1.26, 1.259, 5.35], [3.775, 3.776, 5.334], [1.258, 2.52, 6.23], [1.26, 5.033, 6.229], [3.778, 2.516, 6.215], [3.775, -0.002, 6.215], [-0.005, 0.001, 7.146], [2.523, 2.521, 7.146], [2.523, 5.039, 7.148], [-0.004, 2.516, 7.151], [-0.0, 1.257, 7.99], [2.523, 1.263, 7.986], [2.516, 3.779, 7.983], [-0.003, 3.778, 7.987], [3.779, 1.264, 9.385], [3.776, 3.781, 9.384], [1.262, 1.263, 9.377], [1.26, 3.781, 9.377], [0.003, 2.522, 10.985], [0.003, 5.04, 10.985], [2.519, 2.522, 10.985], [2.519, 5.04, 10.985], [1.261, 3.78, 12.448], [1.261, 1.263, 12.448], [3.779, 1.263, 12.446], [3.779, 3.78, 12.446], [0.002, 2.522, 13.88], [0.002, 5.04, 13.88], [2.52, 2.522, 13.88], [2.52, 5.04, 13.88], [1.261, 3.78, 15.367], [1.261, 1.263, 15.367], [3.778, 3.78, 15.367], [3.778, 1.263, 15.367], [0.002, 2.522, 16.855], [0.002, 5.039, 16.855], [2.52, 2.522, 16.855], [2.52, 5.039, 16.855]]}}], "notes_on_the_results": {"notes": ["the search could add or remove atoms at the chemical potentials given, as if from a reservoir, and the interface energy includes what that gained; had the two crystals been their only source, with pure elements left over, the same cells would give 3.69 J/m², or less if those elements reacted in turn"]}, "run_times": ["structure search with the learned potential PET-MAD, 5 runs (116 to 188 atoms): 556 to 972 s each on 16 vCPUs (AMD EPYC, Intel Xeon).", "r²SCAN relaxation in our DFT code (116 atoms): 262 s on 16 vCPUs (AMD EPYC).", "r²SCAN single point in our DFT code (116 atoms): 227 s on 16 vCPUs (AMD EPYC)."]}